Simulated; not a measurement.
{"formula": "Cs4InSbBr12", "space_group": "P4/mmm", "property": "electric field gradients and quadrupole couplings", "method": {"name": "r²SCAN+rVV10", "program": "dft", "known_error": "In our tests on 74 crystals, 83 quadrupole couplings of various elements lay typically 10% from the measured ones, and within 25% four times in five, though small ones can be far off."}, "notes": ["The gradients are for atoms at rest. Vzz is the tensor's principal value of largest size. A coupling is the size of eQVzz/h, for the isotope's tabulated quadrupole moment Q (Stone, IAEA, INDC(NDS)-0833, 2021). A site's number counts its element's sites in the structure's order.", "Spin–orbit coupling is left out, which can move the gradients at and beside In and Sb. In our tests it moved some heavy elements' by next to nothing, and Bi's in Bi₂Se₃ by over half."], "caution": "The crystal's structure or ground state is in some doubt; see the notes after the results.", "values": {"sites": {"Cs": {"Vzz_1e21_V_per_m2": -1.89, "asymmetry": 0.57, "isotope": "133Cs", "quadrupole_coupling_size_MHz": 0.157, "highest_NQR_line_MHz": 0.032}, "In": {"Vzz_1e21_V_per_m2": 2.41, "asymmetry": 0.0, "isotope": "115In", "quadrupole_coupling_size_MHz": 45.0, "highest_NQR_line_MHz": 7.49}, "Sb": {"Vzz_1e21_V_per_m2": -1.36, "asymmetry": 0.0, "isotope": "121Sb", "quadrupole_coupling_size_MHz": 17.8, "highest_NQR_line_MHz": 5.35}, "Br1": {"Vzz_1e21_V_per_m2": 22.4, "asymmetry": 0.0, "Vzz_axis": "along c (towards a neighbouring In)", "isotope": "79Br", "quadrupole_coupling_size_MHz": 167, "highest_NQR_line_MHz": 83.7}, "Br2": {"Vzz_1e21_V_per_m2": 53.1, "asymmetry": 0.0, "Vzz_axis": "along c (towards a neighbouring Sb)", "isotope": "79Br", "quadrupole_coupling_size_MHz": 396, "highest_NQR_line_MHz": 198}, "Br3": {"Vzz_1e21_V_per_m2": 23.5, "asymmetry": 0.07, "Vzz_axis": "at right angles to c (towards a neighbouring In)", "isotope": "79Br", "quadrupole_coupling_size_MHz": 175, "highest_NQR_line_MHz": 87.8}, "Br4": {"Vzz_1e21_V_per_m2": 51.4, "asymmetry": 0.04, "Vzz_axis": "at right angles to c (towards a neighbouring Sb)", "isotope": "79Br", "quadrupole_coupling_size_MHz": 383, "highest_NQR_line_MHz": 192}}}, "structure": {"cell": {"a": 7.667, "c": 10.587}, "sites": [["Cs", "4i", 0, 0.5, 0.2335], ["In", "1a", 0, 0, 0], ["Sb", "1d", 0.5, 0.5, 0.5], ["Br", "2g", 0, 0, 0.2574], ["Br", "2h", 0.5, 0.5, 0.2565], ["Br", "4j", 0.2473, 0.2473, 0], ["Br", "4k", 0.2612, 0.2612, 0.5]], "relaxed_in": "r²SCAN+rVV10", "starting_structure": "a guess, made by putting other elements into another crystal's structure, and relaxing or resizing it with learned potentials"}, "ground_state": {"method": "r²SCAN+rVV10", "program": "dft", "energy_above_hull_meV_per_atom": 0, "magnetic_order": "none"}, "notes_on_the_results": {"notes": ["By Löwdin's projections, Br2's p orbital along the axis of Vzz holds 1.43 electrons, and the two across it 1.89 each on average; Br3's p orbital along the axis of Vzz holds 1.66 electrons, and the two across it 1.85 each on average; Br4's p orbital along the axis of Vzz holds 1.45 electrons, and the two across it 1.89 each on average. These counts move charge from anions to cations, so they compare only between sites with like neighbours, and to about 0.03 electron. In our tests such counts followed large changes of a gradient, but not always those of about 10%.", "The remaining notes are on the crystal's structure and ground state.", "In r²SCAN+rVV10, a gap as narrow as this crystal's is often half the real one, or less."]}, "run_times": {"this_property": ["r²SCAN+rVV10 single point with electric field gradients (18 atoms, 64 k-points): 36 s on 4 vCPUs (Intel Xeon).", "r²SCAN+rVV10 single point (18 atoms, 64 k-points): 77 s on 4 vCPUs (Intel Xeon).", "Together these used 7.5 vCPU-minutes."]}}